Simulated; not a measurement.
{"material": "V₃Rh on c-BN(110)", "family": "contacts to nitride semiconductors", "design": {"semiconductor": "c-BN", "face": "(110)", "contact": "V3Rh"}, "name": "V₃Rh on c-BN(110)", "semiconductor": "c-BN", "semiconductor_face": "(110)", "contact": "V3Rh", "contact_structure": "relaxed from COD 1538188", "contact_space_group": "Pm-3n", "spin": "none, so any magnetic order is left out", "terminating_element": null, "segregated_element": null, "method": "Periodic cells of alternating semiconductor and contact, each with two interfaces and its own orientation of the contact, which takes the strain. The learned potential PET-MAD chose each cell's endings and arrangement. Our DFT code then relaxed all but the semiconductor's middle in r²SCAN (PAW, 480 eV). A barrier joins r²SCAN's Fermi level to the bulk's HSE06 band edges through the electrostatic potential in that middle, with spin–orbit coupling in the valence edge. It and the interface energy are means of the cell's two interfaces. The interface energy is against the bulk semiconductor and the strained contact, whose strain energy is the learned potential's, at the chemical potentials given, which are in the middle of any range that is left free, and against the pure element for any added atoms. That with no reservoir has each cell at the potentials that favour it least, of those that the two crystals allow. A relaxation has settled once its forces are under 0.12 eV/Å and the next step promises under 0.03 eV, or once they are under 0.35 eV/Å and two steps have gained under 0.03 eV.", "check_against_measurements": {"summary": "This method failed its comparison with measurements on such contacts. Against published electron barriers of 13 contacts on GaN and AlN, it was 1.16 eV off (root mean square), though studies of n-type and p-type layers differ by more than that among themselves. Within one study, the difference between two contacts was 1.00 eV off, which is worse than the 0.42 eV of predicting none. AlGaN₂, BN, most compounds and interface energies are unchecked. That comparison came before the search was made to favour stoichiometric faces, and a rerun of most of its cases was still worse than predicting none. The calculated gaps of GaN and AlN are 3.15 and 5.61 eV, against a measured 3.43 (Liu et al., MRS Proceedings) and 6.02 (Physical Review B 82, 075208, 2010). So these values are this method's, and aren't known to be a real contact's.", "properties": {}}, "notes": ["with one cell, the barrier is that of the arrangement found, and another search could give a different one", "every interface is clean and at 0 K; the search lets the outer 3 to 4 Å of each crystal mix, which for a reactive metal can take up most or all of the contact, as that may be only 11 Å thick", "the search is short and can miss the lowest arrangement, and the barriers have no image lowering or band bending", "the k-mesh is shifted to leave out the zone's centre, so states at a band's very edge aren't sampled; a negative barrier means that the Fermi level lies in the band, and its size is rough", "VASP supplied the band edges' small steps from the k-mesh to the true extrema, and the spin–orbit shift", "in choosing the cells, any more or less N than a stoichiometric face has was priced at whichever end of the semiconductor's range of chemical potentials favours it least"], "electron_barrier_eV": 3.07, "hole_barrier_eV": 2.71, "hse06_band_gap_eV": 5.78, "interface_energy_J_per_m2": 3.57, "interface_energy_with_no_reservoir_J_per_m2": 3.71, "values_are": "means over the cells", "cells_without_a_result": 0, "barrier_standard_error_eV": 0.27, "barrier_standard_error_is": "from the 0.27 eV by which such a contact's cells usually scatter", "chemical_potentials_against_the_elements_eV": {"B": -1.32, "N": -1.32, "V": -0.24, "Rh": -0.73}, "cells": [{"contact_face": "(110)", "contact_strains_percent": [-6.8, -6.8], "area_angstrom2": 27.7, "formula": "B48N48Rh8V26", "electron_barrier_eV": 3.07, "hole_barrier_eV": 2.71, "interface_energy_J_per_m2": 3.57, "k_mesh": [6, 4, 1], "largest_force_eV_per_angstrom": 0.285, "relaxation_settled": true, "thickest_mixed_layer_angstrom": 0.0, "contact_atoms": 34, "contact_atoms_over_3.6_angstrom_from_the_semiconductors": 22, "structure_from_the_learned_potential": {"lattice_angstrom": [[2.555, 3.613, 0.0], [-5.11, 3.613, 0.0], [2.546, -0.002, 36.348]], "species": ["V", "V", "Rh", "Rh", "V", "V", "V", "V", "N", "N", "B", "N", "B", "B", "N", "B", "B", "N", "B", "N", "N", "N", "N", "B", "B", "B", "B", "B", "B", "N", "N", "N", "B", "N", "B", "B", "N", "N", "N", "N", "N", "B", "B", "B", "N", "N", "N", "B", "B", "B", "N", "N", "N", "B", "B", "B", "N", "N", "N", "B", "B", "B", "N", "N", "N", "B", "B", "B", "N", "N", "N", "B", "B", "B", "N", "B", "N", "N", "B", "B", "N", "N", "N", "B", "B", "B", "B", "B", "N", "B", "N", "N", "N", "B", "N", "B", "B", "N", "B", "N", "B", "B", "N", "N", "V", "V", "V", "V", "Rh", "Rh", "V", "V", "V", "V", "V", "V", "Rh", "Rh", "V", "V", "V", "V", "V", "V", "Rh", "Rh", "V", "V", "V", "V"], "cartesian_positions_angstrom": [[-3.802, 4.859, -13.675], [-1.141, 5.773, -13.624], [1.839, 3.63, -12.787], [-1.714, 3.437, -12.756], [-0.063, 2.133, -11.53], [-2.534, 5.396, -11.354], [0.048, 4.891, -11.328], [-3.704, 3.569, -11.106], [0.001, 2.736, -9.582], [-2.591, 2.647, -9.562], [-1.264, 1.884, -9.539], [-2.518, 6.294, -9.534], [1.271, 1.875, -9.537], [-1.282, 5.411, -9.451], [-1.269, 0.903, -8.314], [0.002, 0.012, -8.299], [0.012, 3.617, -8.305], [-3.833, 4.508, -8.312], [-2.562, 3.595, -8.292], [-1.284, 4.465, -8.27], [0.005, 2.705, -7.027], [-2.555, 6.323, -7.02], [-2.558, 2.696, -7.021], [1.282, 1.809, -7.015], [-1.27, 1.803, -7.01], [-1.283, 5.413, -6.994], [0.007, 3.607, -5.743], [0.011, -0.003, -5.744], [-2.548, 3.614, -5.743], [-3.828, 4.514, -5.748], [-1.269, 0.892, -5.747], [-1.268, 4.511, -5.738], [-1.274, 1.801, -4.469], [0.0, 2.706, -4.473], [-1.274, 5.419, -4.463], [1.279, 1.805, -4.469], [-2.55, 2.708, -4.475], [-2.555, 6.322, -4.472], [-1.278, 4.517, -3.194], [-3.832, 4.517, -3.194], [-1.278, 0.903, -3.194], [-2.555, 3.613, -3.194], [-5.11, 3.613, -3.194], [0.0, 3.613, -3.194], [-2.555, 2.71, -1.916], [-2.555, 6.323, -1.916], [0.0, 2.71, -1.916], [-1.278, 5.42, -1.916], [1.278, 1.807, -1.916], [-1.278, 1.807, -1.916], [-1.278, 4.517, -0.639], [-3.832, 4.517, -0.639], [-1.278, 0.903, -0.639], [-2.555, 3.613, -0.639], [0.0, 0.0, -0.639], [0.0, 3.613, -0.639], [-2.555, 2.71, 0.639], [-2.555, 6.323, 0.639], [0.0, 2.71, 0.639], [-1.278, 5.42, 0.639], [-3.832, 5.42, 0.639], [-1.278, 1.807, 0.639], [-1.278, 4.517, 1.916], [-3.832, 4.517, 1.916], [-1.278, 0.903, 1.916], [-2.555, 3.613, 1.916], [-5.11, 3.613, 1.916], [0.0, 3.613, 1.916], [-2.555, 2.71, 3.194], [-2.555, 6.323, 3.194], [0.0, 2.71, 3.194], [-1.278, 5.42, 3.194], [1.278, 1.807, 3.194], [-1.278, 1.807, 3.194], [-1.277, 4.51, 4.466], [0.002, 3.611, 4.462], [-1.28, 0.9, 4.47], [-3.83, 4.508, 4.47], [-0.001, 0.001, 4.467], [-2.552, 3.609, 4.469], [-0.006, 2.701, 5.734], [-2.554, 2.704, 5.747], [-2.548, 6.317, 5.74], [-1.273, 5.415, 5.736], [-1.281, 1.798, 5.74], [1.281, 1.808, 5.736], [-0.007, 3.598, 6.996], [-2.553, 3.622, 7.006], [-1.275, 4.518, 7.017], [0.009, -0.005, 7.008], [-1.283, 0.88, 7.012], [-3.828, 4.519, 7.021], [-0.015, 2.66, 8.276], [-1.289, 1.784, 8.281], [-2.559, 2.704, 8.296], [-1.278, 5.431, 8.302], [1.282, 1.816, 8.305], [-2.548, 6.325, 8.314], [-0.011, 3.604, 9.451], [-1.251, 4.481, 9.531], [-2.568, 3.673, 9.532], [0.008, 0.079, 9.538], [1.235, 4.452, 9.557], [-3.834, 4.541, 9.578], [-2.434, 1.759, 11.1], [-1.265, 3.581, 11.353], [1.32, 3.078, 11.327], [-3.903, 3.936, 11.53], [-0.452, 1.624, 12.755], [-1.998, 5.426, 12.782], [0.128, 3.96, 13.624], [-2.534, 3.046, 13.679], [-3.766, 5.314, 14.596], [-2.494, 7.127, 14.638], [-1.202, 2.151, 15.418], [-1.224, 4.861, 15.427], [-3.124, 3.5, 16.375], [0.691, 3.515, 16.367], [0.045, 1.264, 17.304], [-2.478, 5.751, 17.299], [-1.213, 3.511, 18.175], [0.064, 5.318, 18.166], [-3.754, 3.944, 19.046], [1.322, 3.073, 19.038], [-0.586, 1.711, 19.975], [-1.847, 5.308, 19.969], [-2.501, 3.055, 20.915], [0.075, 3.962, 20.927], [-3.772, 5.325, 21.705], [-2.488, 7.124, 21.741]]}, "structure_relaxed_in_r2scan": {"lattice_angstrom": [[2.555, 3.613, 0.0], [-5.11, 3.613, 0.0], [2.552, 0.01, 36.671]], "species": ["V", "V", "Rh", "Rh", "V", "V", "V", "V", "N", "N", "B", "N", "B", "B", "N", "B", "B", "N", "B", "N", "N", "N", "N", "B", "B", "B", "B", "B", "B", "N", "N", "N", "B", "N", "B", "B", "N", "N", "N", "N", "N", "B", "B", "B", "N", "N", "N", "B", "B", "B", "N", "N", "N", "B", "B", "B", "N", "N", "N", "B", "B", "B", "N", "N", "N", "B", "B", "B", "N", "N", "N", "B", "B", "B", "N", "B", "N", "N", "B", "B", "N", "N", "N", "B", "B", "B", "B", "B", "N", "B", "N", "N", "N", "B", "N", "B", "B", "N", "B", "N", "B", "B", "N", "N", "V", "V", "V", "V", "Rh", "Rh", "V", "V", "V", "V", "V", "V", "Rh", "Rh", "V", "V", "V", "V", "V", "V", "Rh", "Rh", "V", "V", "V", "V"], "cartesian_positions_angstrom": [[-3.807, 4.763, -13.759], [-1.085, 5.669, -13.572], [1.608, 3.711, -12.866], [-1.557, 3.303, -12.91], [-0.07, 2.089, -11.482], [-2.536, 5.432, -11.438], [0.038, 4.779, -11.168], [-3.664, 3.51, -11.241], [0.01, 2.77, -9.594], [-2.601, 2.66, -9.568], [-1.26, 1.917, -9.522], [-2.524, 6.301, -9.559], [1.284, 1.877, -9.564], [-1.3, 5.442, -9.465], [-1.261, 0.922, -8.31], [0.007, 0.022, -8.333], [0.011, 3.64, -8.315], [-3.833, 4.52, -8.321], [-2.564, 3.607, -8.305], [-1.287, 4.485, -8.288], [0.007, 2.718, -7.033], [-2.553, 6.329, -7.034], [-2.553, 2.706, -7.021], [1.279, 1.816, -7.031], [-1.269, 1.818, -7.026], [-1.277, 5.415, -7.015], [0.002, 3.617, -5.755], [0.002, 0.0, -5.75], [-2.562, 3.611, -5.749], [-3.83, 4.52, -5.753], [-1.277, 0.908, -5.756], [-1.284, 4.512, -5.742], [-1.28, 1.807, -4.472], [-0.002, 2.715, -4.476], [-1.28, 5.421, -4.468], [1.277, 1.809, -4.472], [-2.558, 2.714, -4.474], [-2.556, 6.326, -4.465], [-1.278, 4.517, -3.194], [-3.832, 4.517, -3.194], [-1.278, 0.903, -3.194], [-2.555, 3.613, -3.194], [-5.11, 3.613, -3.194], [0.0, 3.613, -3.194], [-2.555, 2.71, -1.916], [-2.555, 6.323, -1.916], [0.0, 2.71, -1.916], [-1.278, 5.42, -1.916], [1.278, 1.807, -1.916], [-1.278, 1.807, -1.916], [-1.278, 4.517, -0.639], [-3.832, 4.517, -0.639], [-1.278, 0.903, -0.639], [-2.555, 3.613, -0.639], [0.0, 0.0, -0.639], [0.0, 3.613, -0.639], [-2.555, 2.71, 0.639], [-2.555, 6.323, 0.639], [0.0, 2.71, 0.639], [-1.278, 5.42, 0.639], [-3.832, 5.42, 0.639], [-1.278, 1.807, 0.639], [-1.278, 4.517, 1.916], [-3.832, 4.517, 1.916], [-1.278, 0.903, 1.916], [-2.555, 3.613, 1.916], [-5.11, 3.613, 1.916], [0.0, 3.613, 1.916], [-2.555, 2.71, 3.194], [-2.555, 6.323, 3.194], [0.0, 2.71, 3.194], [-1.278, 5.42, 3.194], [1.278, 1.807, 3.194], [-1.278, 1.807, 3.194], [-1.28, 4.517, 4.469], [-0.002, 3.615, 4.464], [-1.28, 0.903, 4.464], [-3.83, 4.518, 4.468], [0.0, 0.003, 4.467], [-2.555, 3.613, 4.47], [-0.002, 2.706, 5.731], [-2.552, 2.711, 5.745], [-2.555, 6.327, 5.741], [-1.277, 5.425, 5.747], [-1.28, 1.804, 5.74], [1.28, 1.809, 5.745], [-0.004, 3.61, 6.998], [-2.548, 3.621, 7.019], [-1.274, 4.52, 7.021], [0.009, 0.008, 7.014], [-1.279, 0.895, 7.012], [-3.821, 4.52, 7.022], [-0.006, 2.67, 8.26], [-1.286, 1.798, 8.292], [-2.553, 2.712, 8.305], [-1.269, 5.443, 8.313], [1.292, 1.829, 8.302], [-2.539, 6.338, 8.299], [-0.015, 3.623, 9.444], [-1.242, 4.484, 9.535], [-2.551, 3.678, 9.548], [0.02, 0.098, 9.51], [1.238, 4.461, 9.554], [-3.825, 4.572, 9.58], [-2.382, 1.702, 11.22], [-1.26, 3.625, 11.415], [1.317, 2.964, 11.151], [-3.905, 3.896, 11.471], [-0.293, 1.505, 12.885], [-2.21, 5.506, 12.84], [0.193, 3.864, 13.557], [-2.534, 2.958, 13.745], [-3.738, 5.208, 14.893], [-2.46, 7.037, 14.892], [-1.187, 2.077, 15.56], [-1.196, 4.769, 15.453], [-3.068, 3.383, 16.541], [0.702, 3.449, 16.512], [0.092, 1.166, 17.462], [-2.452, 5.665, 17.45], [-1.184, 3.412, 18.31], [0.093, 5.219, 18.331], [-3.733, 3.861, 19.189], [1.371, 2.974, 19.176], [-0.578, 1.648, 20.126], [-1.789, 5.191, 20.102], [-2.476, 2.967, 21.188], [0.09, 3.887, 21.085], [-3.739, 5.235, 21.742], [-2.462, 7.021, 21.742]]}}], "notes_on_the_results": {"notes": ["the search could add or remove atoms at the chemical potentials given, as if from a reservoir, and the interface energy includes what that gained; had the two crystals been their only source, with pure elements left over, the same cells would give 3.71 J/m², or less if those elements reacted in turn"]}, "run_times": ["structure search with the learned potential PET-MAD (130 atoms): 736 s on 16 vCPUs (Intel Xeon).", "r²SCAN relaxation in our DFT code (130 atoms): 869 s on 16 vCPUs (Intel Xeon).", "r²SCAN single point in our DFT code (130 atoms): 662 s on 16 vCPUs (Intel Xeon)."]}